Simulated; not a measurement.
{"formula": "Sc6InGa", "space_group": "P4/mmm", "property": "plasma frequency and Fermi velocity", "method": {"name": "r²SCAN", "program": "The DFT code and BoltzTraP2 26.3.1", "known_error": "In our tests on 28 metals, its plasma frequencies missed the measured ones by 13% in the median and were mostly too high, most of all in the magnets Fe and FeSn, at 1.7 and 2.6 times the measured."}, "notes": ["BoltzTraP2 interpolated the bands from 288 irreducible k-points. The sums over the Fermi surface are at 300 K, without spin–orbit coupling. The plasma frequency is Drude's, unscreened. All electrons are taken to have one mean free path λ, which isn't calculated. Correlations that make electrons heavier are left out.", "These are the figures of the magnetic order that is given, and can change much with that order.", "The remaining notes are on the crystal's structure and ground state.", "r²SCAN can give a metal moments that are too large, or that the real one lacks, and can choose the wrong order."], "values": {"plasma_frequency_eV": 2.62, "rms_fermi_velocity_1e5_m_per_s": 3.09, "resistivity_times_mean_free_path_1e-16_ohm_m2": 24.0, "lowest_plasma_frequency_eV": 2.58, "highest_plasma_frequency_eV": 2.63, "resistivity_times_mean_free_path_along_best_axis_1e-16_ohm_m2": 23.5, "resistivity_times_mean_free_path_along_worst_axis_1e-16_ohm_m2": 25.2, "spin_polarisation_of_current_percent": 33}, "structure": {"cell": {"a": 4.459, "c": 8.911}, "sites": [["Sc", "1a", 0, 0, 0], ["Sc", "1b", 0, 0, 0.5], ["Sc", "4i", 0, 0.5, 0.2574], ["In", "1c", 0.5, 0.5, 0], ["Ga", "1d", 0.5, 0.5, 0.5]], "relaxed_in": "r²SCAN", "starting_structure": "a calculated one from the Alexandria database"}, "ground_state": {"method": "r²SCAN", "program": "dft", "energy_above_hull_meV_per_atom": 39, "magnetic_order": "ferromagnetic"}, "notes_on_the_results": {"notes": ["The plasma frequency is 2.63 eV in the ab plane and 2.58 along c, with a root mean square of 2.62.", "The resistivity times λ is 23.5 × 10⁻¹⁶ Ω m² in the ab plane and 25.2 along c, with a harmonic mean of 24.0.", "The mean plasma frequency is 2.14 eV for the majority spin and 1.51 eV for the minority spin, which add in squares. In these sums the two spins have 0.52 and 0.09 states per eV and atom, with root-mean-square velocities of 2.72 and 4.75 × 10⁵ m/s. With one relaxation time, the current's spin polarisation is 33%, in favour of the majority spin."]}, "run_times": {"this_property": ["r²SCAN single point with band energies, 5 runs (8 atoms, 512 k-points, spin-polarised): from 13 s (bands at 56 k-points) to 24 s (bands at 320 k-points) on 16 vCPUs (AMD EPYC), summing to 85 s.", "BoltzTraP2, band interpolation and Boltzmann transport, 3 runs (8 atoms): from 5 s (14 bands, 56 irreducible k-points) to 6 s (16 bands, 288 irreducible k-points) on 4 vCPUs (AMD EPYC), summing to 16 s.", "Together these used 24 vCPU-minutes."]}}